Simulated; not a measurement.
{"formula": "Ag5Al", "space_group": "P2/m", "property": "orbital make-up of the electronic states", "method": {"name": "r²SCAN, with Löwdin's projections of the states", "program": "our DFT code", "known_error": "In our tests on 61 crystals, our DFT code and VASP agreed within 0.05 eV on a centre and 1 point on a share nine times in ten, but another choice of orbitals often changes a share by 10 to 60% of itself, and typically moves a centre by 0.1 eV, or by 0.3 for an early metal's d and 0.7 for a metal's p."}, "notes": ["Our DFT code projects the states on free atoms' orbitals, made orthogonal by Löwdin's method, and our own script averages over energy, so counts and shares are approximate.", "A shell's centre is the mean energy of the middle 80% of its filled states, over all its element's atoms, and its marks are the means around their 10% and 90% points. Its count includes its share of the bonds, so a formally empty shell has one too.", "Energies are from the Fermi level, and states are counted down to −12 eV, or −17 for Al 3p. A shell may have gaps between its marks, so its centre is a mean and needn't be a level. Weight in a distant band can pull a mark far out, and the centre too.", "Densities of states are of both spins, and are converged to about 5%, except beside narrow peaks and in dips. Those at the Fermi level are averaged over about 0.1 eV, so beside a steep edge they take in its tail."], "caution": "Some of these results are doubtful; see the notes after them.", "structure": {"cell": {"a": 4.93, "b": 2.924, "c": 7.048, "beta": 92.72}, "sites": [["Ag", "1a", 0, 0, 0], ["Ag", "2m", 0.339, 0, 0.6796], ["Ag", "2n", 0.1692, 0.5, 0.3392], ["Al", "1e", 0.5, 0.5, 0]], "relaxed_in": "r²SCAN", "starting_structure": "a calculated one from the Alexandria database"}, "values": {"filled_shells": {"Ag 4d": {"electrons_per_atom": 9.8, "centre_eV": -5.05, "lower_mark_eV": -6.4, "upper_mark_eV": -3.7}, "Al 3p": {"electrons_per_atom": 2.6, "centre_eV": -3.61, "lower_mark_eV": -7.0, "upper_mark_eV": -0.6}}, "states_at_the_fermi_level_per_eV_per_atom": 0.26, "mean_states_per_eV_per_atom_in_ranges_from_the_fermi_level": {"−1.5 to 0 eV": 0.27, "−0.3 to 0 eV": 0.28, "0 to 0.3 eV": 0.26, "0 to 1.5 eV": 0.26}, "shares_at_the_fermi_level_percent": {"Al 3p": 26, "Ag 4d": 14, "the rest": 60}, "states_at_the_fermi_level_per_eV_per_atom_of_its_element": {"Ag 4d": 0.043, "Al 3p": 0.42}}, "ground_state": {"method": "r²SCAN", "program": "our DFT code", "energy_above_hull_meV_per_atom": 34, "magnetic_order": "none"}, "notes_on_the_results": {"notes": ["Within 1.5 eV of the Fermi level the density of states, per eV and atom and averaged over about 0.1 eV, is highest (0.31) at the lower end of that range. Within 1.5 eV of the Fermi level it is lowest (0.23) at +0.85 eV.", "The rest of the states lies in shells that aren't named, such as most elements' outer s, or in no orbital, as between the atoms. At the Fermi level it is so large that the named shells are a poor description. Most metals' empty p shells aren't projected on, so their neighbours' counts and shares take in part of that weight."]}, "run_times": {"this_property": ["Our DFT code, r²SCAN single point with density of states (6 atoms, 420 k-points, 2,860-point k-mesh for the density of states): 31 s on 16 vCPUs (Intel Xeon)."]}}